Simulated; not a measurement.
{"formula": "Fe2Al", "space_group": "Cmcm", "property": "magnetic ground state among collinear orders", "method": {"name": "r²SCAN", "program": "dft", "known_error": "On metals of V to Ni other than oxides and halides in our tests, it told rightly whether a magnet has a net moment or is an antiferromagnet in 82 of 96, made strong magnets' net moments 14% too large on average, and gave moments to 13 of 22 that have no magnetic order. Its competing phases and elements may have used any of our builds. Put on one zero, their energies agreed within 0.13 meV per atom in nine of ten, but about one magnetic run in fifty ended in another state."}, "notes": ["The moments are spins alone, and a site's is that within a sphere whose radius is about 0.4 of its atom's shortest bond.", "A label such as Fe1 counts that element's sites, in the structure's order.", "Moments that are too large can reverse the polarisation's sign, as they do in iron.", "r²SCAN puts the magnetic metals Cr, Fe and Co too low in energy beside many of their compounds, so one that has been made can seem unstable, most of all where that element is among its competing phases.", "In our tests r²SCAN made most magnetic metals' net moments too large, a few by over half. A weak moment can be several times too large, and even a large one may not be real."], "caution": "Some of these results are doubtful; see the notes after them.", "structure": {"cell": {"a": 3.169, "b": 11.733, "c": 4.011}, "sites": [["Fe", "4c", 0, 0.0779, 0.25], ["Fe", "4c", 0, 0.7402, 0.25], ["Al", "4c", 0, 0.4084, 0.25]], "relaxed_in": "r²SCAN", "starting_structure": "a calculated one from the Alexandria database"}, "values": {"magnetic_order": "ferromagnetic", "kind_of_order_is_decided_in_this_method": true, "net_moment_μB_per_formula_unit": 4.99, "magnetisation_T": 1.56, "site_moments_μB": {"Fe1": 2.56, "Fe2": 2.74, "Al": -0.11}, "spin_polarisation_at_fermi_level_percent": -29, "list_of_orders": [{"order": "parallel spins", "energy_meV_per_magnetic_atom": 0}, {"order": "spins opposed in none of the Fe1–Fe2 pairs at 2.47 Å, none of the Fe2–Fe2 pairs at 2.56 Å, all of the Fe1–Fe1 pairs at 2.72 Å and all of the Fe1–Fe2 pairs at 3.98 Å", "energy_meV_per_magnetic_atom": 50}, {"order": "spins opposed in none of the Fe1–Fe2 pairs at 2.47 Å, half of the Fe2–Fe2 pairs at 2.56 Å, half of the Fe1–Fe1 pairs at 2.72 Å and none of the Fe1–Fe2 pairs at 3.98 Å", "energy_meV_per_magnetic_atom": 87}, {"order": "spins opposed in all of the Fe1–Fe2 pairs at 2.47 Å, none of the Fe2–Fe2 pairs at 2.56 Å, none of the Fe1–Fe1 pairs at 2.72 Å and all of the Fe1–Fe2 pairs at 3.98 Å", "energy_meV_per_magnetic_atom": 294}]}, "ground_state": {"method": "r²SCAN", "program": "dft", "energy_above_hull_meV_per_atom": 44}, "notes_on_the_results": {"notes": ["By their coarse meshes of k-points, the list's energies can be several meV off.", "The polarisation is averaged over about 0.1 eV, and is negative since it favours the minority spin.", "The crystal lies 44 meV per atom above another structure of this formula, one from Alexandria in space group P-3m1.", "This is the lowest state found from 19 collinear starts. The list's distances and energies, per Fe, are from rougher runs with fewer k-points, on the structure relaxed from parallel spins. With the two compared states relaxed and with the full k-points, the best other state lies 25 meV per Fe higher. The list leaves out further states, from +94 up.", "The best other state, which lay at +50 meV per Fe in the rougher runs, has relaxed into a structure that differs from the ground state's by a strain of up to 4.9% and shifts of up to 0.10 Å. A start with parallel spins that is relaxed from there reaches no clearly lower form."]}}